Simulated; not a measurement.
{"formula": "Y3Ag3SbS8", "space_group": "R-3m", "property": "Bader charges", "method": {"name": "r²SCAN, with Bader's analysis of the density", "program": "our DFT code", "known_error": "In our tests on over 100 crystals, our DFT code's and VASP's mean charges of an element differed by 0.01 e in the median, and by about 0.3 e at most, in perchlorates, where our DFT code's match a calculation with all the electrons."}, "notes": ["Sites are numbered by element in the order of the structure's list, and are given only where an element's atoms differ by 0.05 e or more.", "A Bader charge is not an oxidation state: in a salt it's usually smaller, and in an alloy it also counts how the atoms share the space.", "Our own script averages the atoms' charges, and gives any maximum of the density on a bond between two like atoms of a non-metal or metalloid to those atoms.", "Electrons between the atoms, as in an electride, count as an atom's unless the density has a maximum there.", "The values leave out spin–orbit coupling."], "values": {"mean_charges_e": {"Ag": 0.52, "Y": 2.02, "Sb": 1.49, "S": -1.14}, "charges_of_unlike_sites_e": {"S1": -1.27, "S2": -1.09}, "mean_basin_volumes_Å3": {"Ag": 19.0, "Y": 14.5, "Sb": 17.0, "S": 27.6}}, "structure": {"cell": {"a": 7.927, "c": 18.736}, "sites": [["Ag", "9d", 0.5, 0, 0.5], ["Y", "9e", 0.5, 0, 0], ["Sb", "3a", 0, 0, 0], ["S", "6c", 0, 0, 0.2542], ["S", "18h", 0.1596, 0.8404, 0.0782]], "relaxed_in": "r²SCAN", "starting_structure": "a calculated one from the Alexandria database"}, "ground_state": {"method": "r²SCAN", "program": "our DFT code", "energy_above_hull_meV_per_atom": 56, "magnetic_order": "none"}, "notes_on_the_results": {"notes": ["The remaining notes are on the crystal's structure and ground state.", "The ground state's Fermi level lies about 0.3 eV below a gap of about 1.8 eV, with 1 hole between them for every 15 atoms."]}, "run_times": {"this_property": ["Our DFT code, r²SCAN single point with Bader charges (15 atoms, 7×7×7 k-mesh): 12 s on 16 vCPUs (AMD EPYC)."]}}